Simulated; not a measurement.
{"formula": "IrS4", "space_group": "P2_1/c", "property": "one free layer's structure and bands, and the energy to peel it off the crystal", "method": {"name": "r²SCAN+rVV10", "program": "dft", "known_error": "In our tests its exfoliation energies lay within the wide scatter of measurements for three crystals and 35% under the one measurement for a fourth, and of gapless layers only graphene has been compared, whose work function it put 0.3 eV too low."}, "notes": ["The layer's values leave out spin–orbit coupling.", "The shortest contact between the crystal's layers is S–S.", "The layer was relaxed with about 14 Å of vacuum between its images, keeping its symmetry, and wasn't tested for distortions or unstable vibrations. Its cell is converged to about 0.3% by its stress, with any steps made between relaxations in fixed cells.", "The space group and the ground state are the bulk crystal's, as are the sizes of the errors in the later notes, though their warnings about the method hold for the layer too."], "caution": "The crystal's structure or ground state is in some doubt; see the notes after the results.", "structure": {"free_layer": {"layer_group_in_its_standard_setting": "p2_1/b11", "cell": {"a": 4.637, "b": 6.475, "gamma": 90.0}, "columns": ["element", "x", "y", "height_Å"], "atoms": [["Ir", 0.0, 0.0, 0.0], ["Ir", 0.5, 0.5, 0.0], ["S", 0.1807, 0.4561, -1.769], ["S", 0.3193, 0.9561, -1.769], ["S", 0.6727, 0.787, -1.214], ["S", 0.8273, 0.287, -1.214], ["S", 0.1727, 0.713, 1.214], ["S", 0.3273, 0.213, 1.214], ["S", 0.6807, 0.0439, 1.769], ["S", 0.8193, 0.5439, 1.769]], "relaxed_in": "r²SCAN+rVV10"}, "bulk_crystal": {"cell": {"a": 7.002, "b": 4.664, "c": 6.499, "beta": 118.69}, "sites": [["Ir", "2a", 0, 0, 0], ["S", "4e", 0.1947, 0.171, 0.8129], ["S", "4e", 0.2854, 0.6764, 0.1893]], "relaxed_in": "r²SCAN+rVV10", "starting_structure": "a calculated one from the Alexandria database"}}, "values": {"exfoliation_energy_meV_per_Å2": 23.6, "exfoliation_energy_meV_per_atom": 71, "layer_band_gap_eV": 0.0, "layer_states_at_fermi_level_per_eV_per_atom": 0.43, "layer_work_function_eV": 5.91, "layer_magnetic_order": "none", "layer_thickness_between_outermost_nuclei_Å": 3.54, "layer_strain_when_freed_percent": {"least": -0.6, "greatest": -0.4}, "layer_spacing_in_the_crystal_Å": 6.14, "shortest_contact_between_layers_Å": 3.52}, "ground_state": {"method": "r²SCAN+rVV10", "program": "dft", "energy_above_hull_meV_per_atom": 57, "magnetic_order": "none"}, "notes_on_the_results": {"notes": ["The remaining notes are on the crystal's structure and ground state.", "The crystal's relaxation moved far from the starting structure."]}, "run_times": {"this_property": ["r²SCAN+rVV10 single point, 14 runs (10 atoms): from 10 s (108 k-points, cell with vacuum) to 20 s (1,188 k-points) on 16 vCPUs (AMD EPYC), summing to 3.9 min.", "r²SCAN+rVV10 relaxation in a fixed cell, 4 runs (10 atoms, 108 k-points, cell with vacuum): from 11 s (4 steps) to 16 s (5 steps) on 16 vCPUs (AMD EPYC), summing to 55 s.", "r²SCAN+rVV10 single point with band energies (10 atoms, 108 k-points, bands at 148 k-points, cell with vacuum): 20 s on 16 vCPUs (AMD EPYC).", "Together these used 83 vCPU-minutes."]}}